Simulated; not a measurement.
{"formula": "BaMgSn2", "space_group": "Pnma", "property": "relaxed structure and formation energy", "method": {"name": "r²SCAN", "program": "dft", "known_error": "On alloys and other crystals with few anions or none in our tests, it missed measured formation enthalpies by 0.05 eV per atom and volumes by 1.5% on average. Its competing phases and elements may have used any of our builds. Put on one zero, their energies agreed within 0.13 meV per atom in nine of ten, but about one magnetic run in fifty ended in another state."}, "notes": ["A learned potential took the relaxation's first steps, and DFT finished it. No distortion of lower symmetry was looked for, except any that an order of spins or orbitals brings, so the crystal may be unstable against one.", "The values with spin–orbit coupling rest on a further run, with no atom moved. All the others leave it out.", "The hull is built from a list of measured and predicted phases of these elements, in the same method. Most of those were relaxed by a learned potential and then loosely by DFT, which in a few left the potential's cell as it was.", "The states at the Fermi level are averaged over about 0.1 eV.", "A label such as Sn1 counts that element's sites, in the structure's order.", "The formation energy is relative to bcc Ba, hcp Mg and grey Sn.", "Our list of phases has no other structure of this formula, so none was compared.", "r²SCAN puts grey tin, the reference for Sn, about 0.1 eV per atom too far below white tin, the metal (against the real difference in Mehl et al., arXiv:2010.07168). So a metal's formation energy can be about 0.1 eV too high for each Sn atom, as our fit to measured intermetallics also finds, with a wide scatter. That changes its energy above the hull only where elemental Sn is a competing phase."], "structure": {"cell": {"a": 8.541, "b": 4.733, "c": 12.586}, "sites": [["Ba", "4c", 0.1415, 0.25, 0.1305], ["Mg", "4c", 0.0192, 0.25, 0.6416], ["Sn", "4c", 0.1637, 0.25, 0.4317], ["Sn", "4c", 0.1709, 0.25, 0.8433]], "relaxed_in": "r²SCAN", "before_relaxation": {"source": "a calculated one from the Alexandria database", "space_group": "Pnma", "cell": {"a": 8.465, "b": 4.802, "c": 12.673}, "sites": [["Ba", "4c", 0.1449, 0.25, 0.1326], ["Mg", "4c", 0.0192, 0.25, 0.6449], ["Sn", "4c", 0.1605, 0.25, 0.4329], ["Sn", "4c", 0.1676, 0.25, 0.8478]]}}, "values": {"formation_energy_eV_per_atom": -0.571, "energy_above_hull_meV_per_atom": 52, "cohesive_energy_eV_per_atom": 3.14, "band_gap_eV": 0.0, "states_at_fermi_level_per_eV_per_atom": 0.16, "unenhanced_sommerfeld_coefficient_mJ_per_K2_per_mol_of_atoms": 0.39, "density_g_per_cm3": 5.21, "volume_Å3_per_atom": 31.8, "magnetic_order": "none", "formation_energy_with_spin_orbit_eV_per_atom": -0.572, "band_gap_with_spin_orbit_eV": 0.0, "states_at_fermi_level_with_spin_orbit_per_eV_per_atom": 0.16, "dimensions_of_bonding": 3, "is_polar": false, "nearest_neighbours_Å": {"Mg–Sn": 2.85, "Ba–Sn": 3.58}, "neighbours": {"Ba": "9 Sn at 3.58 to 4.16 Å and 4 Mg (2 at 3.74 and 2 at 3.96 Å) [1 more Sn at 4.53 Å]", "Mg": "5 Sn (1 at 2.85, 1 at 2.92 and 3 at 2.98 Å) and 4 Ba (2 at 3.74 and 2 at 3.96 Å)", "Sn1": "3 Mg (1 at 2.92 and 2 at 2.98 Å), 2 Sn at 2.97 Å and 4 Ba (1 at 3.79, 2 at 3.83 and 1 at 4.16 Å) [2 more Sn at 4.05 Å]", "Sn2": "2 Mg at 2.85 and 2.98 Å, 2 Sn at 2.97 Å and 5 Ba (2 at 3.58, 1 at 3.62 and 2 at 3.92 Å)"}, "lowest_mixture_of_other_formulas": [{"formula": "BaMg2Sn2", "space_group": "P4/nmm", "share_of_atoms": 0.625, "formation_energy_eV_per_atom": -0.578, "structure_is_from": "the Materials Project"}, {"formula": "BaSn2", "space_group": "P-3m1", "share_of_atoms": 0.375, "formation_energy_eV_per_atom": -0.696, "structure_is_from": "the Materials Project"}], "energy_above_that_mixture_meV_per_atom": 52}, "notes_on_the_results": {"notes": ["The relaxed crystal is itself among the listed phases, one from Alexandria.", "No moments survive from a start with parallel spins.", "It has no gap, as the valence and conduction bands overlap, by at least 0.35 eV.", "With spin–orbit coupling it has no gap, as the valence and conduction bands overlap by at least 0.33 eV. Without it there is none, as they overlap by at least 0.35 eV. The two overlaps come from different k-points, so a change in them needn't all be the coupling's."]}, "run_times": {"relaxation_and_ground_state": ["The learned potential PET-MAD, first guess at the structure, which DFT may not use (16 atoms): 13 s on 4 vCPUs (AMD EPYC).", "r²SCAN single point, 4 runs (16 atoms): from 16 s (60 k-points, light settings) to 48 s (180 k-points) on 4 vCPUs (Intel Xeon 6975P-C), summing to 2.2 min.", "r²SCAN relaxation (16 atoms, 96 k-points, 6 steps): 19 s on 16 vCPUs (AMD EPYC).", "r²SCAN single point with band energies (16 atoms, 108 k-points, bands at 108 k-points): 3 s on one H100 GPU.", "r²SCAN single point with band energies (16 atoms, 108 k-points, bands at 21 k-points): 10 s on 16 vCPUs (AMD EPYC).", "r²SCAN single point with band energies (16 atoms, 108 k-points, bands at 17 k-points): 29 s on 4 vCPUs (Intel Xeon 6975P-C).", "r²SCAN single point with density of states (16 atoms, 54 k-points, 432-point k-mesh for the density of states): 2.0 min on 4 vCPUs (Intel Xeon Platinum 8175M).", "r²SCAN+SOC single point with density of states (16 atoms, 54 k-points, 432-point k-mesh for the density of states): 88 s on 16 vCPUs (Intel Xeon).", "r²SCAN+SOC single point with band energies (16 atoms, 54 k-points, bands at 15 k-points): 3 s on one H100 GPU.", "Together these used 51 vCPU-minutes and 7 s of an H100."]}}